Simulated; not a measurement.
{"formula": "Sc3O3(PO4)", "space_group": "R3m", "property": "elastic stiffness", "method": {"name": "r²SCAN, from the stresses under strains of about 1% with the atoms relaxed, at 0 K", "program": "dft", "known_error": "In our tests of r²SCAN on semiconductors and insulators without moments, the bulk modulus was typically 6% from the measured one (167 crystals), and the shear modulus 4%, mostly too high (57)."}, "notes": ["The constants are the independent ones, in Voigt's notation, with x along a and y in the plane of a and b.", "The first three moduli are a polycrystal's, as Hill's means of Reuss's and Voigt's bounds, and they give the sound speeds and the Debye temperature. The hydrostatic bulk modulus is a single crystal's, in the limit of zero pressure. The minimum conductivity is Cahill's estimate of what vibrations alone would carry in the same solid fully disordered, at high temperature, and isn't the crystal's.", "An elastically stable crystal can still have unstable vibrations.", "The remaining notes are on the crystal's structure and ground state.", "The gap in r²SCAN is typically 20 to 30% too narrow, by our tests."], "values": {"bulk_modulus_GPa": 127, "shear_modulus_GPa": 37.0, "young_modulus_GPa": 101, "poisson_ratio": 0.37, "elastically_stable": true, "elastic_constants_GPa": {"C11": 144, "C12": 97.6, "C13": 121, "C33": 229, "C44": 61.2, "C14": -4.8}, "density_g_per_cm3": 3.2, "hydrostatic_bulk_modulus_GPa": 121, "bulk_modulus_bounds_GPa": [121, 133], "shear_modulus_bounds_GPa": [33.0, 40.9], "universal_anisotropy_index": 1.3, "bulk_over_shear_modulus": 3.43, "young_moduli_along_x_y_z_GPa": [65.1, 65.1, 107], "linear_compressibilities_along_x_y_z_per_TPa": [4.15, 4.15, -0.03], "longitudinal_sound_speed_km_per_s": 7.42, "transverse_sound_speed_km_per_s": 3.4, "mean_sound_speed_km_per_s": 3.83, "debye_temperature_K": 484, "minimum_lattice_thermal_conductivity_W_per_m_K": 1.4}, "structure": {"cell": {"a": 8.317, "c": 7.214}, "sites": [["Sc", "9b", 0.1317, 0.8683, 0], ["P", "3a", 0, 0, 0.5974], ["O", "3a", 0, 0, 0.8158], ["O", "9b", 0.2079, 0.7921, 0.7694], ["O", "9b", 0.2321, 0.7679, 0.1987]], "relaxed_in": "r²SCAN", "starting_structure": "a calculated one from the Open Quantum Materials Database"}, "ground_state": {"method": "r²SCAN", "program": "dft", "energy_above_hull_meV_per_atom": 79, "magnetic_order": "none"}, "run_times": {"this_property": ["r²SCAN relaxation in a fixed cell for the elastic constants, 4 runs (11 atoms, 144 k-points, 5 steps): 12 to 14 s each on 16 vCPUs (AMD EPYC), summing to 51 s.", "r²SCAN relaxation in a fixed cell for the elastic constants (11 atoms, 144 k-points, 2 steps): 9 s on 4 vCPUs (AMD EPYC).", "Together these used 14 vCPU-minutes."]}}